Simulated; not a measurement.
{"material": "monolayer MoSe₂ on Hf(0001)", "family": "contacts to monolayer semiconductors", "design": {"channel": "MoSe2", "contact": "Hf", "face": null}, "system": "monolayer MoSe₂ on Hf(0001)", "channel": "MoSe₂", "contact": "Hf", "contact_structure": "hcp", "contact_face": "(0001)", "method": "One unstrained sheet on a slab of the contact, relaxed in r²SCAN+rVV10 by our DFT code, with 0.1 eV of Gaussian smearing, from a structure that the learned potential PET-MAD had chosen and relaxed. The free sheet's HSE06 band edges, with spin–orbit shifts from r²SCAN in VASP, are placed by the electrostatic potential at the sheet's innermost atoms. The values are the cells' weighted mean.", "check_against_measurements": {"summary": "Against published spectra of 18 monolayers on clean conductors (such as those of Bruix et al.), hole barriers were 0.20 eV off (root mean square, and 0.64 at worst), and the change from one channel to another 0.13 eV off, while three monolayer transistors' electron barriers (Xing et al. and Liu et al.) were 0.16 to 0.63 eV under the calculated ones. The change from one contact to another is much less sure: in those spectra it was 0.23 eV off, no better than predicting no change (0.20), and in devices, mostly of thicker flakes that were calculated as one sheet, it was 0.34 eV off against 0.42, a gain that rests on one laboratory's series, with only 5 of 14 large calculated changes measured at half their size or more. One more measured contact gave no result, as its relaxation didn't settle. A later comparison, with one spectrum each of MoSSe, WSSe, PtTe₂, phosphorene, arsenene and PbI₂ (such as that of Sakano et al.), was worse: their hole barriers were 0.38 eV off (0.73 for phosphorene), and a change of channel 0.41 eV, against 0.73 for predicting none. Beyond those, only the dichalcogenides of Mo and W, PtSe₂, InSe and GaSe were compared. The other properties, the metallic compounds and most of the other contacts weren't.", "properties": {"electron barrier": {"bar": "missed, with an error of 0.23 eV in a change of contact in spectra, against 0.20 for predicting no change, though it met the bar in devices and, over all the spectra, for a change of channel", "least_change_taken_as_resolved": "0.45 eV"}, "hole barrier": {"bar": "missed, with an error of 0.23 eV in a change of contact in spectra, against 0.20 for predicting no change, though it met the bar in devices and, over all the spectra, for a change of channel", "least_change_taken_as_resolved": "0.45 eV"}}, "failed": {"a barrier's change between two contacts, against spectra": "an error in a change of 0.23 eV, against a bar of 0.40 and 0.20 for predicting no change, though it beat that against devices"}}, "limits": "This is an ideal, clean and static contact to an undoped sheet, unlike a metal that is evaporated straight onto one. The free sheet's edges are moved rigidly, which leaves out the contact's screening of the gap and the mixing of their states. Barriers read from transistors can be far lower. Only pure Fe, Co and Ni have spin, and no charge density wave is looked for, though a contact's free top layer can relax into one. The sheet can shift one thin slab's work function by up to about 0.3 eV.", "caution": "Some of these results are doubtful; see the notes after them.", "definitions": "The electron barrier is the sheet's conduction edge less the Fermi level, and the hole barrier the Fermi level less its valence edge. The spacing is between the two facing planes of atoms. The work of separation parts the two without letting either relax.", "free_sheet": {"structure": "2H", "lattice_A": [3.304, 3.304], "ionisation_energy_eV": 5.622, "electron_affinity_eV": 3.817}, "values": {"electron_barrier_eV": 0.753, "hole_barrier_eV": 1.052, "work_function_of_slab_underside_eV": 4.572, "vacuum_level_change_on_adding_sheet_eV": -0.055, "rigid_work_of_separation_J_per_m2": 1.655, "spacing_between_outer_planes_A": 2.434}, "cells": [{"contact_thickness": "4 planes", "contact_strains": [-0.0035, -0.0035], "area_A2": 113.42, "weight": 0.5, "values": {"electron_barrier_eV": 0.748, "hole_barrier_eV": 1.057, "work_function_of_slab_underside_eV": 4.564, "vacuum_level_change_on_adding_sheet_eV": -0.05, "rigid_work_of_separation_J_per_m2": 1.63, "spacing_between_outer_planes_A": 2.439}, "largest_force_eV_per_A": 0.04, "structure_from_learned_potential": {"cell_A": [[0.0, 11.444, 0.0], [-9.911, -5.722, 0.0], [0.0, 0.0, 27.504]], "symbols": ["Mo", "Se", "Se", "Mo", "Se", "Se", "Mo", "Se", "Se", "Mo", "Se", "Se", "Mo", "Se", "Se", "Mo", "Se", "Se", "Mo", "Se", "Se", "Mo", "Se", "Se", "Mo", "Se", "Se", "Mo", "Se", "Se", "Mo", "Se", "Se", "Mo", "Se", "Se", "Hf", "Hf", "Hf", "Hf", "Hf", "Hf", "Hf", "Hf", "Hf", "Hf", "Hf", "Hf", "Hf", "Hf", "Hf", "Hf", "Hf", "Hf", "Hf", "Hf", "Hf", "Hf", "Hf", "Hf", "Hf", "Hf", "Hf", "Hf", "Hf", "Hf", "Hf", "Hf", "Hf", "Hf", "Hf", "Hf", "Hf", "Hf", "Hf", "Hf", "Hf", "Hf", "Hf", "Hf", "Hf", "Hf", "Hf", "Hf", "Hf", "Hf", "Hf", "Hf"], "positions_A": [[-15.508, -0.239, 18.693], [-15.536, 1.737, 20.22], [-15.535, 1.637, 16.962], [-12.21, -0.044, 18.609], [-12.225, 1.674, 20.415], [-12.268, 1.69, 16.661], [-13.715, 2.544, 18.603], [-13.842, 4.514, 20.212], [-13.84, 4.541, 16.859], [-15.487, 5.651, 18.652], [-15.513, 7.354, 20.504], [-15.489, 7.414, 16.914], [-10.727, 2.502, 18.591], [-10.55, 4.485, 20.198], [-10.544, 4.462, 16.861], [-12.189, 5.466, 18.59], [-12.159, 7.386, 20.217], [-12.248, 7.454, 16.963], [-14.004, 8.272, 18.706], [-13.809, 10.271, 20.292], [-13.864, 10.245, 17.062], [-7.107, 2.535, 18.698], [-7.306, 4.542, 20.284], [-7.269, 4.509, 17.086], [-8.947, 5.664, 18.62], [-8.938, 7.397, 20.417], [-9.001, 7.341, 16.65], [-10.388, 8.275, 18.582], [-10.557, 10.252, 20.16], [-10.564, 10.331, 16.764], [-7.458, 8.218, 18.578], [-7.255, 10.208, 20.175], [-7.141, 10.184, 16.869], [-8.883, 11.176, 18.542], [-8.941, 13.069, 20.201], [-8.842, 13.139, 16.944], [0.058, -0.009, 14.492], [-0.744, 2.974, 14.616], [-3.068, 0.875, 14.497], [-5.379, -1.262, 14.514], [-7.543, -3.475, 14.524], [-1.541, 6.088, 14.459], [-3.836, 3.947, 14.459], [-6.108, 1.779, 14.394], [-8.479, -0.394, 14.682], [-2.284, 9.272, 14.551], [-4.553, 7.021, 14.491], [-6.834, 4.822, 14.455], [-9.134, 2.656, 14.461], [-1.779, -0.44, 12.028], [-2.541, 2.641, 12.028], [-4.828, 0.44, 12.028], [-7.116, -1.761, 12.028], [-9.403, -3.962, 12.028], [-3.304, 5.722, 12.028], [-5.591, 3.521, 12.028], [-7.878, 1.32, 12.028], [-0.254, 4.842, 12.028], [-4.066, 8.803, 12.028], [-6.353, 6.602, 12.028], [-8.64, 4.402, 12.028], [-1.016, 7.923, 12.028], [0.0, 0.0, 9.426], [-0.762, 3.081, 9.426], [-3.05, 0.88, 9.426], [-5.337, -1.32, 9.426], [-7.624, -3.521, 9.426], [-1.525, 6.162, 9.426], [-3.812, 3.962, 9.426], [-6.099, 1.761, 9.426], [-8.386, -0.44, 9.426], [-2.287, 9.243, 9.426], [-4.574, 7.043, 9.426], [-6.862, 4.842, 9.426], [-9.149, 2.641, 9.426], [-1.779, -0.44, 7.0], [-2.541, 2.641, 7.0], [-4.828, 0.44, 7.0], [-7.116, -1.761, 7.0], [-9.403, -3.962, 7.0], [-3.304, 5.722, 7.0], [-5.591, 3.521, 7.0], [-7.878, 1.32, 7.0], [-0.254, 4.842, 7.0], [-4.066, 8.803, 7.0], [-6.353, 6.602, 7.0], [-8.64, 4.402, 7.0], [-1.016, 7.923, 7.0]]}, "structure_after_dft": {"cell_A": [[0.0, 11.444, 0.0], [-9.911, -5.722, 0.0], [0.0, 0.0, 27.504]], "symbols": ["Mo", "Se", "Se", "Mo", "Se", "Se", "Mo", "Se", "Se", "Mo", "Se", "Se", "Mo", "Se", "Se", "Mo", "Se", "Se", "Mo", "Se", "Se", "Mo", "Se", "Se", "Mo", "Se", "Se", "Mo", "Se", "Se", "Mo", "Se", "Se", "Mo", "Se", "Se", "Hf", "Hf", "Hf", "Hf", "Hf", "Hf", "Hf", "Hf", "Hf", "Hf", "Hf", "Hf", "Hf", "Hf", "Hf", "Hf", "Hf", "Hf", "Hf", "Hf", "Hf", "Hf", "Hf", "Hf", "Hf", "Hf", "Hf", "Hf", "Hf", "Hf", "Hf", "Hf", "Hf", "Hf", "Hf", "Hf", "Hf", "Hf", "Hf", "Hf", "Hf", "Hf", "Hf", "Hf", "Hf", "Hf", "Hf", "Hf", "Hf", "Hf", "Hf", "Hf"], "positions_A": [[-15.344, -0.275, 18.753], [-15.365, 1.694, 20.312], [-15.357, 1.573, 16.975], [-12.044, -0.236, 18.639], [-12.037, 1.662, 20.288], [-12.05, 1.681, 16.854], [-13.698, 2.597, 18.647], [-13.689, 4.5, 20.279], [-13.678, 4.495, 16.798], [-15.342, 5.449, 18.64], [-15.351, 7.312, 20.36], [-15.337, 7.387, 17.028], [-10.392, 2.582, 18.631], [-10.42, 4.493, 20.282], [-10.399, 4.493, 16.863], [-12.05, 5.462, 18.632], [-12.002, 7.358, 20.285], [-12.106, 7.401, 16.912], [-13.712, 8.318, 18.726], [-13.641, 10.242, 20.366], [-13.732, 10.235, 17.045], [-7.08, 2.608, 18.73], [-7.126, 4.519, 20.386], [-7.069, 4.497, 17.063], [-8.744, 5.457, 18.674], [-8.78, 7.393, 20.267], [-8.808, 7.312, 16.851], [-10.399, 8.348, 18.582], [-10.364, 10.242, 20.234], [-10.404, 10.297, 16.792], [-7.121, 8.299, 18.606], [-7.097, 10.205, 20.249], [-7.024, 10.165, 16.81], [-8.707, 11.16, 18.567], [-8.768, 13.035, 20.282], [-8.663, 13.114, 16.922], [0.078, -0.041, 14.46], [-0.726, 3.028, 14.548], [-3.0, 0.897, 14.443], [-5.362, -1.235, 14.471], [-7.583, -3.49, 14.512], [-1.592, 6.108, 14.476], [-3.836, 3.94, 14.416], [-6.106, 1.809, 14.426], [-8.449, -0.413, 14.606], [-2.306, 9.228, 14.482], [-4.614, 7.055, 14.426], [-6.831, 4.828, 14.405], [-9.168, 2.607, 14.442], [-1.779, -0.44, 12.05], [-2.541, 2.641, 12.05], [-4.828, 0.44, 12.05], [-7.116, -1.761, 12.05], [-9.403, -3.962, 12.05], [-3.304, 5.722, 12.05], [-5.591, 3.521, 12.05], [-7.878, 1.32, 12.05], [-0.254, 4.842, 12.05], [-4.066, 8.803, 12.05], [-6.353, 6.602, 12.05], [-8.64, 4.402, 12.05], [-1.016, 7.923, 12.05], [0.0, 0.0, 9.412], [-0.762, 3.081, 9.412], [-3.05, 0.88, 9.412], [-5.337, -1.32, 9.412], [-7.624, -3.521, 9.412], [-1.525, 6.162, 9.412], [-3.812, 3.962, 9.412], [-6.099, 1.761, 9.412], [-8.386, -0.44, 9.412], [-2.287, 9.243, 9.412], [-4.574, 7.043, 9.412], [-6.862, 4.842, 9.412], [-9.149, 2.641, 9.412], [-1.779, -0.44, 7.048], [-2.541, 2.641, 7.048], [-4.828, 0.44, 7.048], [-7.116, -1.761, 7.048], [-9.403, -3.962, 7.048], [-3.304, 5.722, 7.048], [-5.591, 3.521, 7.048], [-7.878, 1.32, 7.048], [-0.254, 4.842, 7.048], [-4.066, 8.803, 7.048], [-6.353, 6.602, 7.048], [-8.64, 4.402, 7.048], [-1.016, 7.923, 7.048]]}}, {"contact_thickness": "5 planes", "contact_strains": [-0.0035, -0.0035], "area_A2": 113.42, "weight": 0.5, "values": {"electron_barrier_eV": 0.759, "hole_barrier_eV": 1.046, "work_function_of_slab_underside_eV": 4.581, "vacuum_level_change_on_adding_sheet_eV": -0.059, "rigid_work_of_separation_J_per_m2": 1.679, "spacing_between_outer_planes_A": 2.429}, "largest_force_eV_per_A": 0.018, "structure_from_learned_potential": {"cell_A": [[0.0, 11.444, 0.0], [-9.911, -5.722, 0.0], [0.0, 0.0, 30.043]], "symbols": ["Mo", "Se", "Se", "Mo", "Se", "Se", "Mo", "Se", "Se", "Mo", "Se", "Se", "Mo", "Se", "Se", "Mo", "Se", "Se", "Mo", "Se", "Se", "Mo", "Se", "Se", "Mo", "Se", "Se", "Mo", "Se", "Se", "Mo", "Se", "Se", "Mo", "Se", "Se", "Hf", "Hf", "Hf", "Hf", "Hf", "Hf", "Hf", "Hf", "Hf", "Hf", "Hf", "Hf", "Hf", "Hf", "Hf", "Hf", "Hf", "Hf", "Hf", "Hf", "Hf", "Hf", "Hf", "Hf", "Hf", "Hf", "Hf", "Hf", "Hf", "Hf", "Hf", "Hf", "Hf", "Hf", "Hf", "Hf", "Hf", "Hf", "Hf", "Hf", "Hf", "Hf", "Hf", "Hf", "Hf", "Hf", "Hf", "Hf", "Hf", "Hf", "Hf", "Hf", "Hf", "Hf", "Hf", "Hf", "Hf", "Hf", "Hf", "Hf", "Hf", "Hf", "Hf", "Hf", "Hf"], "positions_A": [[-15.502, -0.238, 21.232], [-15.531, 1.739, 22.76], [-15.529, 1.639, 19.502], [-12.204, -0.041, 21.148], [-12.219, 1.675, 22.956], [-12.261, 1.694, 19.202], [-13.709, 2.547, 21.143], [-13.837, 4.516, 22.752], [-13.834, 4.542, 19.398], [-15.481, 5.654, 21.191], [-15.507, 7.357, 23.043], [-15.484, 7.416, 19.451], [-10.721, 2.504, 21.133], [-10.544, 4.488, 22.738], [-10.538, 4.463, 19.402], [-12.183, 5.466, 21.13], [-12.154, 7.389, 22.754], [-12.243, 7.456, 19.501], [-14.0, 8.274, 21.245], [-13.802, 10.273, 22.831], [-13.858, 10.248, 19.6], [-7.101, 2.538, 21.237], [-7.3, 4.544, 22.824], [-7.262, 4.512, 19.624], [-8.941, 5.665, 21.16], [-8.934, 7.399, 22.955], [-8.996, 7.341, 19.19], [-10.382, 8.277, 21.12], [-10.551, 10.254, 22.698], [-10.558, 10.334, 19.3], [-7.453, 8.22, 21.117], [-7.249, 10.21, 22.714], [-7.134, 10.185, 19.408], [-8.876, 11.177, 21.08], [-8.935, 13.069, 22.74], [-8.836, 13.142, 19.483], [0.06, -0.009, 17.034], [-0.743, 2.972, 17.161], [-3.068, 0.876, 17.04], [-5.378, -1.259, 17.057], [-7.541, -3.473, 17.066], [-1.542, 6.088, 17.0], [-3.837, 3.949, 17.001], [-6.107, 1.78, 16.933], [-8.48, -0.392, 17.229], [-2.283, 9.272, 17.09], [-4.552, 7.021, 17.032], [-6.834, 4.822, 16.996], [-9.133, 2.657, 17.002], [-1.779, -0.44, 14.556], [-2.541, 2.641, 14.556], [-4.828, 0.44, 14.556], [-7.116, -1.761, 14.556], [-9.403, -3.962, 14.556], [-3.304, 5.722, 14.556], [-5.591, 3.521, 14.556], [-7.878, 1.32, 14.556], [-0.254, 4.842, 14.556], [-4.066, 8.803, 14.556], [-6.353, 6.602, 14.556], [-8.64, 4.402, 14.556], [-1.016, 7.923, 14.556], [0.0, 0.0, 12.008], [-0.762, 3.081, 12.008], [-3.05, 0.88, 12.008], [-5.337, -1.32, 12.008], [-7.624, -3.521, 12.008], [-1.525, 6.162, 12.008], [-3.812, 3.962, 12.008], [-6.099, 1.761, 12.008], [-8.386, -0.44, 12.008], [-2.287, 9.243, 12.008], [-4.574, 7.043, 12.008], [-6.862, 4.842, 12.008], [-9.149, 2.641, 12.008], [-1.779, -0.44, 9.432], [-2.541, 2.641, 9.432], [-4.828, 0.44, 9.432], [-7.116, -1.761, 9.432], [-9.403, -3.962, 9.432], [-3.304, 5.722, 9.432], [-5.591, 3.521, 9.432], [-7.878, 1.32, 9.432], [-0.254, 4.842, 9.432], [-4.066, 8.803, 9.432], [-6.353, 6.602, 9.432], [-8.64, 4.402, 9.432], [-1.016, 7.923, 9.432], [0.0, 0.0, 7.0], [-0.762, 3.081, 7.0], [-3.05, 0.88, 7.0], [-5.337, -1.32, 7.0], [-7.624, -3.521, 7.0], [-1.525, 6.162, 7.0], [-3.812, 3.962, 7.0], [-6.099, 1.761, 7.0], [-8.386, -0.44, 7.0], [-2.287, 9.243, 7.0], [-4.574, 7.043, 7.0], [-6.862, 4.842, 7.0], [-9.149, 2.641, 7.0]]}, "structure_after_dft": {"cell_A": [[0.0, 11.444, 0.0], [-9.911, -5.722, 0.0], [0.0, 0.0, 30.043]], "symbols": ["Mo", "Se", "Se", "Mo", "Se", "Se", "Mo", "Se", "Se", "Mo", "Se", "Se", "Mo", "Se", "Se", "Mo", "Se", "Se", "Mo", "Se", "Se", "Mo", "Se", "Se", "Mo", "Se", "Se", "Mo", "Se", "Se", "Mo", "Se", "Se", "Mo", "Se", "Se", "Hf", "Hf", "Hf", "Hf", "Hf", "Hf", "Hf", "Hf", "Hf", "Hf", "Hf", "Hf", "Hf", "Hf", "Hf", "Hf", "Hf", "Hf", "Hf", "Hf", "Hf", "Hf", "Hf", "Hf", "Hf", "Hf", "Hf", "Hf", "Hf", "Hf", "Hf", "Hf", "Hf", "Hf", "Hf", "Hf", "Hf", "Hf", "Hf", "Hf", "Hf", "Hf", "Hf", "Hf", "Hf", "Hf", "Hf", "Hf", "Hf", "Hf", "Hf", "Hf", "Hf", "Hf", "Hf", "Hf", "Hf", "Hf", "Hf", "Hf", "Hf", "Hf", "Hf", "Hf", "Hf"], "positions_A": [[-15.342, -0.262, 21.276], [-15.362, 1.705, 22.838], [-15.356, 1.588, 19.498], [-12.038, -0.222, 21.163], [-12.034, 1.672, 22.816], [-12.045, 1.699, 19.378], [-13.696, 2.606, 21.174], [-13.685, 4.513, 22.805], [-13.672, 4.503, 19.328], [-15.34, 5.464, 21.17], [-15.346, 7.327, 22.884], [-15.333, 7.396, 19.549], [-10.388, 2.592, 21.16], [-10.415, 4.505, 22.81], [-10.397, 4.508, 19.395], [-12.043, 5.476, 21.159], [-12.001, 7.374, 22.812], [-12.103, 7.409, 19.431], [-13.708, 8.329, 21.248], [-13.638, 10.254, 22.886], [-13.728, 10.25, 19.567], [-7.077, 2.617, 21.254], [-7.12, 4.53, 22.909], [-7.068, 4.509, 19.59], [-8.741, 5.471, 21.203], [-8.778, 7.407, 22.796], [-8.803, 7.324, 19.378], [-10.399, 8.359, 21.109], [-10.361, 10.254, 22.76], [-10.4, 10.305, 19.319], [-7.119, 8.311, 21.134], [-7.094, 10.217, 22.778], [-7.021, 10.178, 19.34], [-8.704, 11.174, 21.095], [-8.762, 13.048, 22.81], [-8.663, 13.127, 19.446], [0.082, -0.039, 17.0], [-0.721, 3.028, 17.08], [-3.001, 0.896, 16.981], [-5.367, -1.23, 17.012], [-7.581, -3.489, 17.044], [-1.592, 6.1, 17.017], [-3.833, 3.932, 16.949], [-6.114, 1.812, 16.958], [-8.448, -0.409, 17.132], [-2.304, 9.227, 17.024], [-4.61, 7.052, 16.962], [-6.828, 4.836, 16.935], [-9.167, 2.612, 16.978], [-1.779, -0.44, 14.56], [-2.541, 2.641, 14.56], [-4.828, 0.44, 14.56], [-7.116, -1.761, 14.56], [-9.403, -3.962, 14.56], [-3.304, 5.722, 14.56], [-5.591, 3.521, 14.56], [-7.878, 1.32, 14.56], [-0.254, 4.842, 14.56], [-4.066, 8.803, 14.56], [-6.353, 6.602, 14.56], [-8.64, 4.402, 14.56], [-1.016, 7.923, 14.56], [0.0, 0.0, 12.027], [-0.762, 3.081, 12.027], [-3.05, 0.88, 12.027], [-5.337, -1.32, 12.027], [-7.624, -3.521, 12.027], [-1.525, 6.162, 12.027], [-3.812, 3.962, 12.027], [-6.099, 1.761, 12.027], [-8.386, -0.44, 12.027], [-2.287, 9.243, 12.027], [-4.574, 7.043, 12.027], [-6.862, 4.842, 12.027], [-9.149, 2.641, 12.027], [-1.779, -0.44, 9.44], [-2.541, 2.641, 9.44], [-4.828, 0.44, 9.44], [-7.116, -1.761, 9.44], [-9.403, -3.962, 9.44], [-3.304, 5.722, 9.44], [-5.591, 3.521, 9.44], [-7.878, 1.32, 9.44], [-0.254, 4.842, 9.44], [-4.066, 8.803, 9.44], [-6.353, 6.602, 9.44], [-8.64, 4.402, 9.44], [-1.016, 7.923, 9.44], [0.0, 0.0, 7.074], [-0.762, 3.081, 7.074], [-3.05, 0.88, 7.074], [-5.337, -1.32, 7.074], [-7.624, -3.521, 7.074], [-1.525, 6.162, 7.074], [-3.812, 3.962, 7.074], [-6.099, 1.761, 7.074], [-8.386, -0.44, 7.074], [-2.287, 9.243, 7.074], [-4.574, 7.043, 7.074], [-6.862, 4.842, 7.074], [-9.149, 2.641, 7.074]]}}], "notes_on_the_results": {"notes": ["the sheet is chemically bound, by over 1 J/m², so mixed states may lie in its gap, and the barriers only say where the free sheet's edges would lie"]}, "run_times": ["starting structure from the learned potential PET-MAD, 2 runs (88 to 101 atoms): 67 to 79 s each on 16 vCPUs (AMD EPYC).", "r²SCAN+rVV10 relaxation in our DFT code (88 atoms): 4,614 s on 16 vCPUs (AMD EPYC).", "r²SCAN+rVV10 single point in our DFT code, 2 runs (88 to 101 atoms): 409 to 774 s each on 60 vCPUs (AMD EPYC, Intel Xeon).", "r²SCAN+rVV10 single points on the whole and its two parts in our DFT code (88 atoms): 743 s on 16 vCPUs (AMD EPYC).", "r²SCAN+rVV10 relaxation in our DFT code (101 atoms): 2,083 s on 60 vCPUs (Intel Xeon).", "r²SCAN+rVV10 single points on the whole and its two parts in our DFT code (101 atoms): 402 s on 60 vCPUs (Intel Xeon)."]}